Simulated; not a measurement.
{"formula": "La8Cu2Al", "space_group": "C2/m", "property": "plasma frequency and Fermi velocity", "method": {"name": "r²SCAN", "program": "The DFT code and BoltzTraP2 26.3.1", "known_error": "In our tests on 28 metals, its plasma frequencies missed the measured ones by 13% in the median and were mostly too high, most of all in the magnets Fe and FeSn, at 1.7 and 2.6 times the measured."}, "notes": ["BoltzTraP2 interpolated the bands from 1352 irreducible k-points. The sums over the Fermi surface are at 300 K, without spin–orbit coupling. The plasma frequency is Drude's, unscreened. All electrons are taken to have one mean free path λ, which isn't calculated. Correlations that make electrons heavier are left out."], "caution": "The crystal's structure or ground state is in some doubt; see the notes after the results.", "structure": {"cell": {"a": 18.598, "b": 5.163, "c": 7.515, "beta": 112.53}, "sites": [["La", "4i", 0.088, 0, 0.4709], ["La", "4i", 0.1775, 0, 0.9975], ["La", "4i", 0.3105, 0, 0.6735], ["La", "4i", 0.4718, 0, 0.2304], ["Cu", "4i", 0.325, 0, 0.3024], ["Al", "2a", 0, 0, 0]], "relaxed_in": "r²SCAN", "starting_structure": "a calculated one from the Alexandria database"}, "values": {"plasma_frequency_eV": 2.59, "rms_fermi_velocity_1e5_m_per_s": 3.23, "resistivity_times_mean_free_path_1e-16_ohm_m2": 24.8, "lowest_plasma_frequency_eV": 2.28, "highest_plasma_frequency_eV": 2.88, "resistivity_times_mean_free_path_along_best_axis_1e-16_ohm_m2": 19.4, "resistivity_times_mean_free_path_along_worst_axis_1e-16_ohm_m2": 31.2}, "ground_state": {"method": "r²SCAN", "program": "dft", "energy_above_hull_meV_per_atom": 24, "magnetic_order": "none"}, "notes_on_the_results": {"notes": ["The plasma frequency is 2.88 eV along b, 2.57 at 18° from the normal to the bc plane and 2.28 at 18° from c, with a root mean square of 2.59. On their own k-mesh, these sums have 0.74 states per eV and atom at the Fermi level.", "The resistivity times λ is 19.4 × 10⁻¹⁶ Ω m² along b, 26.7 at 19° from [101] and 31.2 at 21° from c, with a harmonic mean of 24.8.", "The remaining notes are on the crystal's structure and ground state.", "The crystal's relaxation moved far from the starting structure."]}, "run_times": {"this_property": ["r²SCAN single point with band energies, 7 runs (11 atoms, 144 k-points): from 17 s (bands at 70 k-points) to 84 s (bands at 1,352 k-points) on 16 vCPUs (AMD EPYC), summing to 4.7 min.", "BoltzTraP2, band interpolation and Boltzmann transport, 4 runs (11 atoms): from 3 s (9 bands, 70 irreducible k-points) to 9 s (10 bands, 1,352 irreducible k-points) on 4 vCPUs (Intel Xeon), summing to 18 s.", "Together these used 76 vCPU-minutes."]}}